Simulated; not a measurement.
{"formula": "ZnBeTe2", "space_group": "Cm", "property": "large polarons", "method": {"name": "r²SCAN+rVV10, by Fröhlich's model and Feynman's solution of it, from the band masses, the Born charges and the vibrations at Γ, with the response to a field in r²SCAN", "program": "dft", "known_error": "In our tests on six simple semiconductors and halides, the electrons' coupling lay within 20% of the value that follows from measurements in five (listed by Devreese, arXiv:cond-mat/0004497) and was half of it in CuCl (whose measured phonon we took from memory), and holes, edges of d or f bands and compounds of Pb, Bi or Po weren't tested."}, "notes": ["Spin–orbit coupling is left out. Where an edge is made of the levels of Te, other than s levels, it can change that carrier's mass severalfold, and the other values change with the mass.", "Masses are in electron masses, at the polar phonons' energy from each band edge, and α is the Fröhlich coupling. The model leaves out short-range forces, which can trap a carrier whatever its α.", "Here k is in the reciprocal vectors of the cell that is given.", "The remaining notes are on the crystal's structure and ground state.", "The gap in r²SCAN+rVV10 is typically 20 to 30% too narrow, by our tests.", "With spin–orbit coupling a gap in r²SCAN+rVV10 is usually too narrow, so it needn't be nearer the real one than the gap without."], "caution": "Some of these results are doubtful; see the notes after them.", "values": {"electron_frohlich_coupling": null, "electron_polaron_binding_meV": null, "electron_polaron_mass_m_e": null, "hole_frohlich_coupling": 0.386, "hole_polaron_binding_meV": 13, "hole_polaron_mass_m_e": 0.35, "mean_longitudinal_polar_phonon_meV": 34}, "structure": {"cell": {"a": 13.708, "b": 4.135, "c": 7.194, "beta": 99.76}, "sites": [["Zn", "2a", 0, 0, 0], ["Zn", "2a", 0.2452, 0, 0.7389], ["Be", "2a", 0.4945, 0, 0.4875], ["Be", "2a", 0.7491, 0, 0.249], ["Te", "2a", 0.1941, 0, 0.074], ["Te", "2a", 0.439, 0, 0.7916], ["Te", "2a", 0.6757, 0, 0.5368], ["Te", "2a", 0.9306, 0, 0.3193]], "relaxed_in": "r²SCAN+rVV10", "starting_structure": "a calculated one from the Alexandria database"}, "ground_state": {"method": "r²SCAN+rVV10", "program": "dft", "energy_above_hull_meV_per_atom": 12, "magnetic_order": "none"}, "notes_on_the_results": {"notes": ["ε∞ is 7.38 and ε₀ is 9.34, and 1/ε∞ − 1/ε₀, as a mean over directions, is 0.0285. The longitudinal polar modes that screen most lie between 23 and 58 meV.", "Electrons, at a point near k = (0.66, 0.46, −0.54): the conductivity mass is 0.39, and α uses ⟨√m⟩² = 0.47. Summed over the polar modes, α is 0.41, and with a mean phonon of 34 meV the length √(ħ/2mω) is 15.6 Å. The polaron is bound by 13.7 meV, and its mass is 0.42. With the band's anisotropy, the coupling is taken to add to the polaron's mass as α = 0.48 would in a round band. By direction and band, the masses run from about 0.21 to 1.5 or more, so one mass stands for them only roughly. None of these numbers for the electrons counts as a value, since in r²SCAN+rVV10 another valley at a point near k = (0.9, 0, −0.1), or a flat stretch of the band, lies within 0.05 eV of their edge, and the model leaves that out.", "Holes, at Γ: the conductivity mass is 0.32, and α uses ⟨√m⟩² = 0.42. Summed over the polar modes, α is 0.39, and with a mean phonon of 34 meV the length √(ħ/2mω) is 16.4 Å. The polaron is bound by 13.0 meV, and its mass is 0.35. With the band's anisotropy, the coupling is taken to add to the polaron's mass as α = 0.54 would in a round band. By direction and band, the masses run from about 0.13 to 2.0 or more, so one mass stands for them only roughly."]}, "run_times": {"this_property": ["r²SCAN+rVV10 finite-difference Γ-point phonons with their ground state (8 atoms, 80 k-points): 85 s on 16 vCPUs (AMD EPYC).", "r²SCAN DFPT permittivity and Born charges with their ground state (8 atoms, 80 k-points, further k-points of its own for the field's response): 41 s on 16 vCPUs (AMD EPYC).", "r²SCAN+rVV10 single point with band energies, 2 runs (8 atoms, 60 k-points): 10 s (bands at 105 k-points) and 18 s (bands at 393 k-points) on 16 vCPUs (AMD EPYC).", "r²SCAN+rVV10 single point with band energies, 4 runs (8 atoms, 60 k-points): from 9 s (bands at 1 k-point) to 14 s (bands at 20 k-points) on 4 vCPUs (AMD EPYC), summing to 44 s.", "Together these used 44 vCPU-minutes."]}}